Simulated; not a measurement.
{"formula": "Cs2CeSm2S6", "space_group": "C2/m", "property": "relaxed structure and formation energy", "method": {"name": "r²SCAN+rVV10", "program": "our DFT code", "known_error": "On compounds with a large volume per atom in our tests, it missed measured formation enthalpies by 0.06 eV per atom and volumes by 1.7% on average. Its competing phases and elements may have used any of our builds. Put on one zero, their energies agreed within 0.13 meV per atom in nine of ten, but about one magnetic run in fifty ended in another state."}, "notes": ["A learned potential took the relaxation's first steps, and DFT finished it. No distortion of lower symmetry was looked for, except any that an order of spins or orbitals brings, so the crystal may be unstable against one.", "The hull is built from a list of measured and predicted phases of these elements, in the same method. Most of those were relaxed by a learned potential and then loosely by DFT, which in a few left the potential's cell as it was.", "A label such as S1 counts that element's sites, in the structure's order.", "The formation energy is relative to bcc Cs, fcc Ce, rhombohedral Sm and orthorhombic S₈.", "Our list of phases has no other structure of this formula, so none was compared.", "Sm is calculated as trivalent, with its 4f electrons held in the core, so their moment and levels are left out. Its PAW file is pslibrary's, regenerated with an added f projector that was set by agreement with VASP.", "Holding 4f in the core leaves false steps in formation energy from one lanthanide to the next. The energy above the hull mostly cancels these steps. r²SCAN leaves the 4f electron of trivalent Ce at the Fermi level, which can make an insulator a metal. A partly filled 4f shell has several states in r²SCAN, and a calculation can end in one that is up to 0.1 eV per atom above the lowest. A frozen 4f shell overstates the lanthanides' contraction. In our r²SCAN tests against measured cells, insulators' volumes were typically 2% too large with Pr or Nd and 1 to 2% too small with Dy to Tm, against 0.5% too large with Y, La or Lu. Sm's empty 4f level may really lie below the conduction band, and narrow the gap.", "The gap in r²SCAN+rVV10 is typically 20 to 30% too narrow, by our tests."], "caution": "Some of these results are doubtful; see the notes after them.", "structure": {"cell": {"a": 7.092, "b": 12.26, "c": 8.506, "beta": 106.42}, "sites": [["Cs", "4g", 0, 0.1691, 0], ["Ce", "2c", 0, 0, 0.5], ["Sm", "4h", 0, 0.3338, 0.5], ["S", "4i", 0.2631, 0, 0.3195], ["S", "8j", 0.2237, 0.1636, 0.6806]], "relaxed_in": "r²SCAN+rVV10", "before_relaxation": {"source": "a calculated one from the Alexandria database", "space_group": "C2/m", "cell": {"a": 7.17, "b": 12.388, "c": 8.583, "beta": 106.44}, "sites": [["Cs", "4g", 0, 0.1687, 0], ["Ce", "2c", 0, 0, 0.5], ["Sm", "4h", 0, 0.3339, 0.5], ["S", "4i", 0.2634, 0, 0.3222], ["S", "8j", 0.2224, 0.1638, 0.678]]}}, "values": {"formation_energy_eV_per_atom": -2.115, "energy_above_hull_meV_per_atom": 25, "band_gap_eV": 1.45, "gap_is_direct": true, "least_direct_gap_eV": 1.45, "density_g_per_cm3": 4.21, "volume_Å3_per_atom": 32.25, "magnetic_order_without_the_4f_moments_of_Sm": "none", "dimensions_of_bonding": 3, "is_polar": false, "nearest_neighbours_Å": {"Ce–S": 2.73, "Sm–S": 2.8, "Cs–S": 3.51}, "neighbours": {"Cs": "6 S (4 at 3.51 and 2 at 3.52 Å)", "Ce": "6 S (2 at 2.73 and 4 at 2.74 Å) [CeS₆ octahedron, angles 86 to 94°]", "Sm": "6 S (2 at 2.80 and 4 at 2.81 Å) [SmS₆ octahedron, angles 84 to 95°]", "S1": "1 Ce at 2.73 Å, 2 Sm at 2.81 Å and 2 Cs at 3.51 Å", "S2": "1 Ce at 2.74 Å, 2 Sm at 2.80 and 2.81 Å and 2 Cs at 3.51 and 3.52 Å"}, "lowest_mixture_of_other_formulas": [{"formula": "CsSmS2", "space_group": "P6_3/mmc", "share_of_atoms": 0.68, "formation_energy_eV_per_atom": -2.157, "structure_is_by_analogy": true}, {"formula": "Ce3S5", "space_group": "Pnma", "share_of_atoms": 0.179, "formation_energy_eV_per_atom": -2.321, "structure_is_by_analogy": true}, {"formula": "CsCe2S6", "space_group": "Amm2", "share_of_atoms": 0.106, "formation_energy_eV_per_atom": -1.72, "structure_is_by_analogy": true}, {"formula": "Sm10S19", "space_group": "P4_2/n", "share_of_atoms": 0.034, "formation_energy_eV_per_atom": -2.143, "structure_is_from": "the Materials Project"}], "energy_above_that_mixture_meV_per_atom": 25}, "notes_on_the_results": {"notes": ["Through its 6 S, Ce shares edges with 6 Sm. Through its 6 S, Sm shares edges with 3 Ce and 3 Sm. That count leaves out Cs.", "No moments survive from a start with parallel spins.", "The band gap is direct, at the zone-boundary point k = (0, 1, 0). The conduction bands are as low at the zone-boundary point k = (0.5, 0.5, −0.5), to within 0.01 eV. Here k is in the reciprocal axes of the conventional cell.", "Its Ce comes out tetravalent, with no moment, which is doubtful in a compound without N, O, F or Cl: in our tests Ce was trivalent in all 30 such compounds that had a gap and a measured structure, though most of their formulas ask for that. So the real crystal, if it exists, may have moments on Ce, and then a narrower gap or none, whatever the method's usual error."]}, "run_times": {"relaxation_and_ground_state": ["The learned potential PET-OMat, first guess at the structure, which DFT may not use (11 atoms): 10 s on 4 vCPUs (AMD EPYC).", "Our DFT code, r²SCAN+rVV10 single point (11 atoms, 24 k-points, spin-polarised): 37 s on 4 vCPUs (Intel Xeon).", "Our DFT code, r²SCAN+rVV10 single point (11 atoms, 108 k-points): 12 s on 16 vCPUs (Intel Xeon).", "Our DFT code, r²SCAN+rVV10 relaxation (11 atoms, 24 k-points, 4 steps): 20 s on 16 vCPUs (Intel Xeon).", "Our DFT code, r²SCAN+rVV10 single point with band energies, 2 runs (11 atoms, 24 k-points): 11 s (bands at 32 k-points) and 14 s (bands at 78 k-points) on 16 vCPUs (Intel Xeon).", "Together these used 18 vCPU-minutes."]}}